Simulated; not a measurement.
{"material": "amorphous Zn₆₈Sn₂₅Al₇ oxide", "nominal_atomic_percent": {"Al": 3.06, "O": 56.24, "Sn": 10.94, "Zn": 29.76}, "how_its_cells_were_made": "The learned potential PET-MAD-S 1.6 cooled 6 melts of about 100 atoms (starting temperature 3100 to 3600 K) at 67 to 230 K/ps, with its pressure corrected to DFT's, to 45% of their starting temperature, and then to 300 K in a few ps. VASP, in r²SCAN+rVV10 without spin, then relaxed each glass's atoms and volume at 0 K. Springs kept the hot anions from pairing. So fast a quench leaves more disorder than a real glass has, and the composition may really crystallise or unmix.", "cells": 6, "density": {"method": "The volume that VASP's r²SCAN+rVV10 gave after the learned potential's quench.", "known_error": "It was 4% from the measured density (root mean square) in 45 oxide glasses and dense films.", "g_per_cm3": 5.82}, "thermal_conductivity": {"method": "Calculated by the harmonic theory of Allen and Feldman, in r²SCAN+rVV10 without spin, by our plane-wave PAW DFT code. That relaxed each cell's atoms again at its volume, to 0.003 eV/Å, and found its force constants by perturbation theory, at 500 eV and Γ. They were interpolated to 4×4×4 wavevectors, with the long-ranged forces of the Born charges. A mode's diffusivity sums its couplings to the others by the heat flux, and we gave that sum's delta function a Gaussian's standard deviation of 0.98 to 1 meV, which is four spacings of the lower half of the modes. The modes have Bose–Einstein statistics, and the structure is frozen at every temperature. Anharmonicity, the long free paths of sound waves, any electrons' heat and a film's interfaces are left out.", "known_error": "It usually reads low, and it failed its check on films. For about 55 bulk oxide glasses at room temperature, it gave a median 0.8 of the measured value, and 0.65 to 1.1 for eight in ten. About a quarter of those were measured as diffusivities, which we multiplied by our own heat capacities. For 19 oxide and nitride films the median was 0.8 too, but that range was 0.5 to 1.6, and it predicted the changes between one laboratory's films no better than assuming none. In–Zn and In–Ga–Zn oxides read 0.45 to 0.75, and no oxide of Hf or Zr could be checked. Other temperatures are nearly unchecked, and the cold values can be much lower still, as Si₃N₄'s was at 100 K.", "numerical_tests": "In tests on three to fourteen oxide cells each, other k-points, a higher cutoff or HSE06 moved the value at 300 K by under 2%. Twice the atoms moved Al₂O₃'s by 2%, and SiO₂'s by −1 ± 8%. VASP's force constants, with our own sum, agreed within 3% in two cells.", "at_300_k_w_per_m_k": 0.795, "its_standard_error_over_the_cells": 0.01, "by_cell_at_300_k_w_per_m_k": {"1": 0.816, "2": 0.829, "3": 0.757, "4": 0.792, "5": 0.81, "6": 0.765}, "thermal_diffusivity_at_300_k_mm2_per_s": 0.297, "by_temperature_w_per_m_k": {"100 K": 0.448, "150 K": 0.588, "200 K": 0.684, "250 K": 0.749, "300 K": 0.795, "400 K": 0.85, "500 K": 0.879, "600 K": 0.897}}, "minimum_thermal_conductivity": {"method": "Cahill and Pohl's formula, for comparison, with the speeds of sound from Voigt's averages of VASP's r²SCAN+rVV10 elastic constants. For those a learned potential proposed how the ions follow a strain.", "known_error": "For about 75 oxides and nitrides, the value at 300 K was a median 1.0 times the measured one, and 0.7 to 1.6 for eight in ten. Such cells' Young's moduli average about a fifth under the measured ones, so the speeds are probably a tenth low.", "longitudinal_and_transverse_speeds_km_per_s": [5.28, 2.68], "at_300_k_w_per_m_k": 0.99, "at_high_temperature_w_per_m_k": 1.1}, "thermodynamics": {"method": "Our harmonic sums over the same r²SCAN+rVV10 modes of our DFT code, at constant volume.", "known_error": "They weren't checked against measurements. They leave out anharmonicity, expansion, the glass transition and the configurational entropy.", "heat_capacity_j_per_g_k": {"100 K": 0.206, "150 K": 0.299, "200 K": 0.37, "250 K": 0.422, "300 K": 0.46, "400 K": 0.507, "500 K": 0.533, "600 K": 0.549}, "vibrational_entropy_at_300_k_j_per_k_and_mole_of_atoms": 21.6, "zero_point_energy_mev_per_atom": 63.2}, "vibrations": {"method": "Our sums over the same harmonic r²SCAN+rVV10 modes and Allen–Feldman diffusivities of our DFT code, with the cells pooled. A participation ratio is 1 where all atoms share a mode's energy equally.", "known_error": "They weren't checked against measurements. In four cells of various glasses, VASP's wavenumbers agreed within about 5 cm⁻¹ (root mean square). So small a cell describes the lowest band poorly, and overstates a localised mode's participation ratio.", "columns": ["per cent of the modes", "their mean diffusivity in mm²/s", "per cent of the conductivity at 300 K", "their mean participation ratio at Γ", "per cent of the infrared intensity at Γ, by the Born charges of every cell"], "by_wavenumber_per_cm": {"0 to 50": [1.6, 0.863, 5.9, 0.15, 0.2], "50 to 100": [9.3, 0.429, 17.0, 0.27, 1.2], "100 to 150": [12.6, 0.375, 19.7, 0.32, 1.9], "150 to 200": [9.9, 0.361, 14.5, 0.37, 3.4], "200 to 250": [8.2, 0.307, 9.9, 0.38, 5.2], "250 to 300": [7.3, 0.217, 5.9, 0.37, 7.2], "300 to 350": [6.2, 0.187, 4.1, 0.28, 9.7], "350 to 400": [6.4, 0.197, 4.2, 0.27, 12.2], "400 to 450": [6.5, 0.221, 4.5, 0.26, 16.2], "450 to 500": [6.4, 0.233, 4.2, 0.26, 12.2], "500 to 550": [6.2, 0.224, 3.6, 0.26, 9.1], "550 to 600": [5.8, 0.211, 2.9, 0.23, 7.5], "600 to 650": [5.5, 0.18, 2.1, 0.18, 5.0], "650 to 700": [4.1, 0.123, 1.0, 0.13, 3.5], "700 to 750": [2.3, 0.075, 0.3, 0.07, 2.2], "750 to 800": [1.1, 0.036, 0.1, 0.03, 1.8], "800 to 850": [0.6, 0.042, 0.0, 0.03, 1.3], "850 to 900": [0.1, 0.018, 0.0, 0.02, 0.3]}}, "dielectric_response": {"method": "Perturbation theory in r²SCAN+rVV10 by our DFT code, on a shifted 2×2×2 mesh, with the ions' part from the harmonic modes at Γ. One soft mode can dominate that part in a cell, so these are medians over every cell.", "known_error": "These weren't themselves checked against measurements. In 356 oxide cells both constants were a median 2% above those of a method in VASP, whose static constant erred by about 25% against measured oxides. That one was 1.6 to 1.8 times too high for five of nine films with much La or Zr, and only 0.4 to 0.6 of the four highest measured constants, those of Nb₂O₅, SrTa₂O₆, LaLuO₃ and a bismuth borate.", "electronic_dielectric_constant": 4.11, "static_dielectric_constant": 13.4, "mean_born_charges_e": {"Al": 2.82, "O": -2.05, "Sn": 3.92, "Zn": 2.14}}, "notes_on_the_results": {"remarks": ["1 of the 6 melts showed Bragg peaks at first, and ended amorphous only when cooled again, faster."]}, "run_times": ["r²SCAN+rVV10 relaxation, perturbation theory with a field and Allen–Feldman sums in our DFT code, 6 runs (98 to 103 atoms): 548 to 682 s each on 16 vCPUs (AMD EPYC)."]}